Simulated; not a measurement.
{"formula": "CsTlMgBr4", "space_group": "P2_1/m", "property": "spin–orbit splittings at the band edges", "method": {"name": "r²SCAN with spin–orbit coupling", "program": "dft", "known_error": "In our tests on 11 semiconductors with no atom heavier than tellurium, r²SCAN's split-off energies were typically 5% under the measured ones (in Carrier and Wei, arXiv:cond-mat/0403409), while its gaps are usually too narrow, and its spin splittings have had only one test against measurement (Sakano et al., arXiv:1205.3005)."}, "notes": ["The bands, and so the gap, were made self-consistent with spin–orbit coupling, with no atom moved.", "The crystal has an inversion, which with time reversal keeps every level twofold, so no band's spins are split.", "Coordinates of k are in the reciprocal axes of the conventional cell.", "The remaining notes are on the crystal's structure and ground state.", "Without spin–orbit coupling, the gap in r²SCAN+rVV10 of a halide of Tl or Pb is typically about 10% too narrow.", "With spin–orbit coupling a gap in r²SCAN+rVV10 is usually too narrow, so it needn't be nearer the real one than the gap without."], "caution": "The crystal's structure or ground state is in some doubt; see the notes after the results.", "values": {"r²SCAN_gap_without_the_coupling_eV": 4.01, "r²SCAN_gap_with_the_coupling_eV": 3.61, "valence_top_at": "zone-boundary point k = (0.5, 0, 0)", "conduction_bottom_at": "near k = (0.5, 0.25, 0)", "valence_spin_splitting_meV": 0, "valence_spin_splitting_coefficient_α_eV_Å": 0, "conduction_spin_splitting_meV": 0, "conduction_spin_splitting_coefficient_α_eV_Å": 0}, "structure": {"cell": {"a": 6.758, "b": 7.545, "c": 10.448, "beta": 112.83}, "sites": [["Cs", "2e", 0.1706, 0.25, 0.4089], ["Tl", "2e", 0.319, 0.25, 0.9771], ["Mg", "2e", 0.6826, 0.25, 0.7917], ["Br", "2e", 0.9065, 0.25, 0.6544], ["Br", "2e", 0.8852, 0.25, 0.0476], ["Br", "4f", 0.5539, 0.0132, 0.2671]], "relaxed_in": "r²SCAN+rVV10", "starting_structure": "a calculated one from the Alexandria database"}, "ground_state": {"method": "r²SCAN+rVV10", "program": "dft", "energy_above_hull_meV_per_atom": 49, "magnetic_order": "none"}, "notes_on_the_results": {"notes": ["Without the coupling, neither edge is a threefold level that lies clear of the other bands, so no split-off energy is given.", "The remaining notes are on the crystal's structure and ground state.", "The crystal's relaxation moved far from the starting structure."]}, "run_times": {"this_property": ["r²SCAN single point, 2 runs (14 atoms): 6 s (24 k-points) and 13 s (80 k-points) on 4 vCPUs (AMD EPYC).", "r²SCAN single point with band energies, 2 runs (14 atoms, 24 k-points): 8 s (bands at 60 k-points) and 14 s (bands at 76 k-points) on 16 vCPUs.", "r²SCAN+SOC single point with band energies (14 atoms, 24 k-points, with a search for the band edges over many further k-points): 11 s on 16 vCPUs (AMD EPYC).", "Together these used 10 vCPU-minutes."]}}